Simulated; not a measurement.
{"series": "Quadrupole couplings: added H atoms in amorphous In–Ga–Zn oxides with In:Ga = 1:3", "what_changes": "Zn's share of the cations, and the rate of cooling where the members' names differ in it", "about": "These values are gathered from the members' own records, and the series may have further members that aren't given here. A pair of members is compared in the methods that have both. The methods disagree on it if two put it in opposite orders, each by more than any stated margin, and it's otherwise too close to tell if one is within that margin. Signs are counted likewise. A percentage is null where the mean size is within the margin. Agreement between methods doesn't show that they're right.", "quantities": [{"quantity": "the mean over a film of the size of ²H's C_Q at a hydroxyl's H at charge +1, in MHz", "methods_and_checks": ["Plane-wave PAW DFT in VASP 6.6.1, with the potentials In_d, Ga_d_GW, Zn, O and H, at 450 eV, in a periodic amorphous cell of about 72 metal atoms, made self-consistent at the one k-point (¼, ¼, ¼). Each run begins with a rough one in PBEsol, which in a charged cell gives a BRMIX warning, as it starts from neutral atoms. Every run is a single point at a structure that r²SCAN relaxed in our DFT code, in a cell that a learned potential had quenched. A defect's structure is a minimum from a search about one site. It needn't be the lowest there, nor its charge the stable one. The cell has one defect for about 100 O, and a uniform background cancels any charge. Its O are matched to the perfect film's by the least movement, which also names any vacant site, and a distance from the defect is from the nearest of that site and its H. r²SCAN and LAK are meta-GGAs, and HSE06 is a screened hybrid. A quadrupole coupling, as NMR sees it, is C_Q = eQV_zz/h, where V_zz is the largest principal value in size of the electric field gradient at the nucleus, with the atoms at rest and no spin. η is that tensor's asymmetry, from 0 to 1, and near 1 the sign of C_Q means little. Q is 2.85783 for ²H, −25.58 for ¹⁷O, 772 for ¹¹⁵In, 107 for ⁷¹Ga and 122 for ⁶⁷Zn, in mb (Pyykkö, Mol. Phys. 116, 1328, 2018), the last good to 8%. The cores are frozen, so their polarisation is left out. The atoms described are any H, any hydroxyl's O, the nearest metal to any H on metal and, where electrons are trapped, the nearby metal or pair of metals whose spheres gain most s electrons in r²SCAN. Beside an H, those must also match the metals that hold the electrons in our DFT code. If that leaves no O or no metal, the most changed one is added, which is that within 4 Å whose 1s level the defect moves most, up or down. In, Ga and Zn count as bonded to O within 2.65, 2.35 and 2.5 Å, and to H within 2.45, 2.2 and 2.25, and H to O within 1.3. Against PySCF's r²SCAN with all electrons in 11 small molecules, the gradients at In, Ga and Zn were on average 10 to 12% too small with the usual potentials, and 2 to 4% with semicore ones, which free the next s and p shells. With either they were about 4% too small at O, and 3% too large at H. In four cells of amorphous InGaZnO₄, semicore potentials raised In's by 10%, Ga's by 9% and Zn's by 4%. No value here is corrected for that. In five defects' cells with the usual potentials, a cutoff of 600 eV or four k-points moved an element's in r²SCAN by under 1% on average. No larger cell was tried, and no second code has repeated a film. Against seven measured couplings of Zn, Ga and O in crystalline oxides and hydroxides, r²SCAN's median miss was 20%, which misses our bar of 15%, LAK's 20% and HSE06's 18%. r²SCAN's were 20 to 26% too small at three Ga, 43% at the one Zn, and up to 17% too large at three O. With semicore potentials, which we tried afterwards, its median miss was 18%. We found none at In or H, or in a film. Sites with no such form, which can be most of them, give no value. Two sites that lead to one form count once, and a quantity is over those that have it in all its methods. The methods share their atoms, so they can agree on a difference that is only the sample's scatter."], "members": [{"member": "In:Ga:Zn = 1:3:2, cooled at 10 K/ps", "note": "Over 35 values, with a standard error of about 0.007. In 4, the form lies over another that a wider search found at its site. In 4, the form leaves a lasting rearrangement of the film.", "r²SCAN": 0.242, "LAK": 0.241, "HSE06": 0.243}, {"member": "In:Ga:Zn = 1:3:6, cooled at 10 K/ps", "note": "Over 31 values, with a standard error of about 0.009. In 9, the form leaves a lasting rearrangement of the film. In 1, the form relaxes to another structure in HSE06. In 1, the form lies over another that a wider search found at its site.", "r²SCAN": 0.227, "LAK": 0.226, "HSE06": 0.228}], "agreement": {"margin": 0.013, "all methods": {"on_each_member's_sign": {"agree": 2, "disagree": 0}, "on_each_pair's_order": {"agree": 1, "disagree": 0}}, "LAK against r²SCAN": {"on_each_member's_sign": {"agree": 2, "disagree": 0}, "on_each_pair's_order": {"agree": 1, "disagree": 0}, "mean_difference": -0.001, "mean_absolute_difference_as_percent_of_the_mean_size": 0.4, "mean_absolute_difference_in_changes_between_members_as_percent_of_their_mean_size": 0.0}, "HSE06 against r²SCAN": {"on_each_member's_sign": {"agree": 2, "disagree": 0}, "on_each_pair's_order": {"agree": 1, "disagree": 0}, "mean_difference": 0.001, "mean_absolute_difference_as_percent_of_the_mean_size": 0.4, "mean_absolute_difference_in_changes_between_members_as_percent_of_their_mean_size": 0.0}}}, {"quantity": "the mean over a film of the size of ²H's C_Q at a hydroxyl's H at charge −1 (with two electrons trapped on metals), in MHz", "methods_and_checks": ["Plane-wave PAW DFT in VASP 6.6.1, with the potentials In_d, Ga_d_GW, Zn, O and H, at 450 eV, in a periodic amorphous cell of about 72 metal atoms, made self-consistent at the one k-point (¼, ¼, ¼). Each run begins with a rough one in PBEsol, which in a charged cell gives a BRMIX warning, as it starts from neutral atoms. Every run is a single point at a structure that r²SCAN relaxed in our DFT code, in a cell that a learned potential had quenched. A defect's structure is a minimum from a search about one site. It needn't be the lowest there, nor its charge the stable one. The cell has one defect for about 100 O, and a uniform background cancels any charge. Its O are matched to the perfect film's by the least movement, which also names any vacant site, and a distance from the defect is from the nearest of that site and its H. r²SCAN and LAK are meta-GGAs, and HSE06 is a screened hybrid. A quadrupole coupling, as NMR sees it, is C_Q = eQV_zz/h, where V_zz is the largest principal value in size of the electric field gradient at the nucleus, with the atoms at rest and no spin. η is that tensor's asymmetry, from 0 to 1, and near 1 the sign of C_Q means little. Q is 2.85783 for ²H, −25.58 for ¹⁷O, 772 for ¹¹⁵In, 107 for ⁷¹Ga and 122 for ⁶⁷Zn, in mb (Pyykkö, Mol. Phys. 116, 1328, 2018), the last good to 8%. The cores are frozen, so their polarisation is left out. The atoms described are any H, any hydroxyl's O, the nearest metal to any H on metal and, where electrons are trapped, the nearby metal or pair of metals whose spheres gain most s electrons in r²SCAN. Beside an H, those must also match the metals that hold the electrons in our DFT code. If that leaves no O or no metal, the most changed one is added, which is that within 4 Å whose 1s level the defect moves most, up or down. In, Ga and Zn count as bonded to O within 2.65, 2.35 and 2.5 Å, and to H within 2.45, 2.2 and 2.25, and H to O within 1.3. Against PySCF's r²SCAN with all electrons in 11 small molecules, the gradients at In, Ga and Zn were on average 10 to 12% too small with the usual potentials, and 2 to 4% with semicore ones, which free the next s and p shells. With either they were about 4% too small at O, and 3% too large at H. In four cells of amorphous InGaZnO₄, semicore potentials raised In's by 10%, Ga's by 9% and Zn's by 4%. No value here is corrected for that. In five defects' cells with the usual potentials, a cutoff of 600 eV or four k-points moved an element's in r²SCAN by under 1% on average. No larger cell was tried, and no second code has repeated a film. Against seven measured couplings of Zn, Ga and O in crystalline oxides and hydroxides, r²SCAN's median miss was 20%, which misses our bar of 15%, LAK's 20% and HSE06's 18%. r²SCAN's were 20 to 26% too small at three Ga, 43% at the one Zn, and up to 17% too large at three O. With semicore potentials, which we tried afterwards, its median miss was 18%. We found none at In or H, or in a film. Sites with no such form, which can be most of them, give no value. Two sites that lead to one form count once, and a quantity is over those that have it in all its methods. The methods share their atoms, so they can agree on a difference that is only the sample's scatter."], "members": [{"member": "In:Ga:Zn = 1:3:2, cooled at 10 K/ps", "note": "Over 33 values, with a standard error of about 0.008. In 33, the form is of a sort that in HSE06 is almost never as stable as charge +1, except in Ga-rich films with no In. In 13, the form leaves a lasting rearrangement of the film. In 5, the form is shallow in r²SCAN, and may ionise in a larger cell. In 8, the form lies over another that a wider search found at its site.", "r²SCAN": 0.25, "LAK": 0.249, "HSE06": 0.251}, {"member": "In:Ga:Zn = 1:3:6, cooled at 10 K/ps", "note": "Over 32 values, with a standard error of about 0.006. In 32, the form is of a sort that in HSE06 is almost never as stable as charge +1, except in Ga-rich films with no In. In 4, the form lies over another that a wider search found at its site. In 9, the form is shallow in r²SCAN, and may ionise in a larger cell. In 15, the form leaves a lasting rearrangement of the film.", "r²SCAN": 0.245, "LAK": 0.243, "HSE06": 0.246}], "agreement": {"margin": 0.012, "all methods": {"on_each_member's_sign": {"agree": 2, "disagree": 0}, "on_each_pair's_order": {"agree": 0, "disagree": 0, "too_close_to_tell": 1}}, "LAK against r²SCAN": {"on_each_member's_sign": {"agree": 2, "disagree": 0}, "on_each_pair's_order": {"agree": 0, "disagree": 0, "too_close_to_tell": 1}, "mean_difference": -0.0015, "mean_absolute_difference_as_percent_of_the_mean_size": 0.6, "mean_absolute_difference_in_changes_between_members_as_percent_of_their_mean_size": null}, "HSE06 against r²SCAN": {"on_each_member's_sign": {"agree": 2, "disagree": 0}, "on_each_pair's_order": {"agree": 0, "disagree": 0, "too_close_to_tell": 1}, "mean_difference": 0.001, "mean_absolute_difference_as_percent_of_the_mean_size": 0.4, "mean_absolute_difference_in_changes_between_members_as_percent_of_their_mean_size": null}}}, {"quantity": "the mean over a film of the size of ²H's C_Q at an H on metal at charge −1, in MHz", "methods_and_checks": ["Plane-wave PAW DFT in VASP 6.6.1, with the potentials In_d, Ga_d_GW, Zn, O and H, at 450 eV, in a periodic amorphous cell of about 72 metal atoms, made self-consistent at the one k-point (¼, ¼, ¼). Each run begins with a rough one in PBEsol, which in a charged cell gives a BRMIX warning, as it starts from neutral atoms. Every run is a single point at a structure that r²SCAN relaxed in our DFT code, in a cell that a learned potential had quenched. A defect's structure is a minimum from a search about one site. It needn't be the lowest there, nor its charge the stable one. The cell has one defect for about 100 O, and a uniform background cancels any charge. Its O are matched to the perfect film's by the least movement, which also names any vacant site, and a distance from the defect is from the nearest of that site and its H. r²SCAN and LAK are meta-GGAs, and HSE06 is a screened hybrid. A quadrupole coupling, as NMR sees it, is C_Q = eQV_zz/h, where V_zz is the largest principal value in size of the electric field gradient at the nucleus, with the atoms at rest and no spin. η is that tensor's asymmetry, from 0 to 1, and near 1 the sign of C_Q means little. Q is 2.85783 for ²H, −25.58 for ¹⁷O, 772 for ¹¹⁵In, 107 for ⁷¹Ga and 122 for ⁶⁷Zn, in mb (Pyykkö, Mol. Phys. 116, 1328, 2018), the last good to 8%. The cores are frozen, so their polarisation is left out. The atoms described are any H, any hydroxyl's O, the nearest metal to any H on metal and, where electrons are trapped, the nearby metal or pair of metals whose spheres gain most s electrons in r²SCAN. Beside an H, those must also match the metals that hold the electrons in our DFT code. If that leaves no O or no metal, the most changed one is added, which is that within 4 Å whose 1s level the defect moves most, up or down. In, Ga and Zn count as bonded to O within 2.65, 2.35 and 2.5 Å, and to H within 2.45, 2.2 and 2.25, and H to O within 1.3. Against PySCF's r²SCAN with all electrons in 11 small molecules, the gradients at In, Ga and Zn were on average 10 to 12% too small with the usual potentials, and 2 to 4% with semicore ones, which free the next s and p shells. With either they were about 4% too small at O, and 3% too large at H. In four cells of amorphous InGaZnO₄, semicore potentials raised In's by 10%, Ga's by 9% and Zn's by 4%. No value here is corrected for that. In five defects' cells with the usual potentials, a cutoff of 600 eV or four k-points moved an element's in r²SCAN by under 1% on average. No larger cell was tried, and no second code has repeated a film. Against seven measured couplings of Zn, Ga and O in crystalline oxides and hydroxides, r²SCAN's median miss was 20%, which misses our bar of 15%, LAK's 20% and HSE06's 18%. r²SCAN's were 20 to 26% too small at three Ga, 43% at the one Zn, and up to 17% too large at three O. With semicore potentials, which we tried afterwards, its median miss was 18%. We found none at In or H, or in a film. Sites with no such form, which can be most of them, give no value. Two sites that lead to one form count once, and a quantity is over those that have it in all its methods. The methods share their atoms, so they can agree on a difference that is only the sample's scatter."], "members": [{"member": "In:Ga:Zn = 1:3:2, cooled at 10 K/ps", "note": "Over 31 values, with a standard error of about 0.003. In 31, the form is of a sort that usually isn't the lowest at this charge. In 1, the form relaxes to another structure in HSE06. In 8, the form leaves a lasting rearrangement of the film. In 1, the form lies over another that a wider search found at its site.", "HSE06": 0.06}, {"member": "In:Ga:Zn = 1:3:6, cooled at 10 K/ps", "note": "Over 32 values, with a standard error of about 0.002. In 32, the form is of a sort that usually isn't the lowest at this charge. In 10, the form leaves a lasting rearrangement of the film."}]}, {"quantity": "the mean over a film of the size of ¹¹⁵In's C_Q at a metal with a share of the trapped electrons at charge −1 (with two electrons trapped on metals), in MHz", "methods_and_checks": ["Plane-wave PAW DFT in VASP 6.6.1, with the potentials In_d, Ga_d_GW, Zn, O and H, at 450 eV, in a periodic amorphous cell of about 72 metal atoms, made self-consistent at the one k-point (¼, ¼, ¼). Each run begins with a rough one in PBEsol, which in a charged cell gives a BRMIX warning, as it starts from neutral atoms. Every run is a single point at a structure that r²SCAN relaxed in our DFT code, in a cell that a learned potential had quenched. A defect's structure is a minimum from a search about one site. It needn't be the lowest there, nor its charge the stable one. The cell has one defect for about 100 O, and a uniform background cancels any charge. Its O are matched to the perfect film's by the least movement, which also names any vacant site, and a distance from the defect is from the nearest of that site and its H. r²SCAN and LAK are meta-GGAs, and HSE06 is a screened hybrid. A quadrupole coupling, as NMR sees it, is C_Q = eQV_zz/h, where V_zz is the largest principal value in size of the electric field gradient at the nucleus, with the atoms at rest and no spin. η is that tensor's asymmetry, from 0 to 1, and near 1 the sign of C_Q means little. Q is 2.85783 for ²H, −25.58 for ¹⁷O, 772 for ¹¹⁵In, 107 for ⁷¹Ga and 122 for ⁶⁷Zn, in mb (Pyykkö, Mol. Phys. 116, 1328, 2018), the last good to 8%. The cores are frozen, so their polarisation is left out. The atoms described are any H, any hydroxyl's O, the nearest metal to any H on metal and, where electrons are trapped, the nearby metal or pair of metals whose spheres gain most s electrons in r²SCAN. Beside an H, those must also match the metals that hold the electrons in our DFT code. If that leaves no O or no metal, the most changed one is added, which is that within 4 Å whose 1s level the defect moves most, up or down. In, Ga and Zn count as bonded to O within 2.65, 2.35 and 2.5 Å, and to H within 2.45, 2.2 and 2.25, and H to O within 1.3. Against PySCF's r²SCAN with all electrons in 11 small molecules, the gradients at In, Ga and Zn were on average 10 to 12% too small with the usual potentials, and 2 to 4% with semicore ones, which free the next s and p shells. With either they were about 4% too small at O, and 3% too large at H. In four cells of amorphous InGaZnO₄, semicore potentials raised In's by 10%, Ga's by 9% and Zn's by 4%. No value here is corrected for that. In five defects' cells with the usual potentials, a cutoff of 600 eV or four k-points moved an element's in r²SCAN by under 1% on average. No larger cell was tried, and no second code has repeated a film. Against seven measured couplings of Zn, Ga and O in crystalline oxides and hydroxides, r²SCAN's median miss was 20%, which misses our bar of 15%, LAK's 20% and HSE06's 18%. r²SCAN's were 20 to 26% too small at three Ga, 43% at the one Zn, and up to 17% too large at three O. With semicore potentials, which we tried afterwards, its median miss was 18%. We found none at In or H, or in a film. Sites with no such form, which can be most of them, give no value. Two sites that lead to one form count once, and a quantity is over those that have it in all its methods. The methods share their atoms, so they can agree on a difference that is only the sample's scatter."], "members": [{"member": "In:Ga:Zn = 1:3:2, cooled at 10 K/ps", "note": "Over 27 values, with a standard error of about 20. In 9, the form leaves a lasting rearrangement of the film. In 27, the form is of a sort that in HSE06 is almost never as stable as charge +1, except in Ga-rich films with no In. In 5, the form is shallow in r²SCAN, and may ionise in a larger cell. In 6, the form lies over another that a wider search found at its site.", "r²SCAN": 312.0, "LAK": 323.0, "HSE06": 332.0}, {"member": "In:Ga:Zn = 1:3:6, cooled at 10 K/ps", "note": "Over 17 values, with a standard error of about 24. In 17, the form is of a sort that in HSE06 is almost never as stable as charge +1, except in Ga-rich films with no In. In 2, the form lies over another that a wider search found at its site. In 9, the form leaves a lasting rearrangement of the film. In 3, the form is shallow in r²SCAN, and may ionise in a larger cell.", "r²SCAN": 299.0, "LAK": 304.0, "HSE06": 318.0}], "agreement": {"margin": 33.0, "all methods": {"on_each_member's_sign": {"agree": 2, "disagree": 0}, "on_each_pair's_order": {"agree": 0, "disagree": 0, "too_close_to_tell": 1}}, "LAK against r²SCAN": {"on_each_member's_sign": {"agree": 2, "disagree": 0}, "on_each_pair's_order": {"agree": 0, "disagree": 0, "too_close_to_tell": 1}, "mean_difference": 8.0, "mean_absolute_difference_as_percent_of_the_mean_size": 2.6, "mean_absolute_difference_in_changes_between_members_as_percent_of_their_mean_size": null}, "HSE06 against r²SCAN": {"on_each_member's_sign": {"agree": 2, "disagree": 0}, "on_each_pair's_order": {"agree": 0, "disagree": 0, "too_close_to_tell": 1}, "mean_difference": 19.5, "mean_absolute_difference_as_percent_of_the_mean_size": 6.4, "mean_absolute_difference_in_changes_between_members_as_percent_of_their_mean_size": null}}}, {"quantity": "the mean over a film of the size of ¹⁷O's C_Q at a hydroxyl's O at charge +1, in MHz", "methods_and_checks": ["Plane-wave PAW DFT in VASP 6.6.1, with the potentials In_d, Ga_d_GW, Zn, O and H, at 450 eV, in a periodic amorphous cell of about 72 metal atoms, made self-consistent at the one k-point (¼, ¼, ¼). Each run begins with a rough one in PBEsol, which in a charged cell gives a BRMIX warning, as it starts from neutral atoms. Every run is a single point at a structure that r²SCAN relaxed in our DFT code, in a cell that a learned potential had quenched. A defect's structure is a minimum from a search about one site. It needn't be the lowest there, nor its charge the stable one. The cell has one defect for about 100 O, and a uniform background cancels any charge. Its O are matched to the perfect film's by the least movement, which also names any vacant site, and a distance from the defect is from the nearest of that site and its H. r²SCAN and LAK are meta-GGAs, and HSE06 is a screened hybrid. A quadrupole coupling, as NMR sees it, is C_Q = eQV_zz/h, where V_zz is the largest principal value in size of the electric field gradient at the nucleus, with the atoms at rest and no spin. η is that tensor's asymmetry, from 0 to 1, and near 1 the sign of C_Q means little. Q is 2.85783 for ²H, −25.58 for ¹⁷O, 772 for ¹¹⁵In, 107 for ⁷¹Ga and 122 for ⁶⁷Zn, in mb (Pyykkö, Mol. Phys. 116, 1328, 2018), the last good to 8%. The cores are frozen, so their polarisation is left out. The atoms described are any H, any hydroxyl's O, the nearest metal to any H on metal and, where electrons are trapped, the nearby metal or pair of metals whose spheres gain most s electrons in r²SCAN. Beside an H, those must also match the metals that hold the electrons in our DFT code. If that leaves no O or no metal, the most changed one is added, which is that within 4 Å whose 1s level the defect moves most, up or down. In, Ga and Zn count as bonded to O within 2.65, 2.35 and 2.5 Å, and to H within 2.45, 2.2 and 2.25, and H to O within 1.3. Against PySCF's r²SCAN with all electrons in 11 small molecules, the gradients at In, Ga and Zn were on average 10 to 12% too small with the usual potentials, and 2 to 4% with semicore ones, which free the next s and p shells. With either they were about 4% too small at O, and 3% too large at H. In four cells of amorphous InGaZnO₄, semicore potentials raised In's by 10%, Ga's by 9% and Zn's by 4%. No value here is corrected for that. In five defects' cells with the usual potentials, a cutoff of 600 eV or four k-points moved an element's in r²SCAN by under 1% on average. No larger cell was tried, and no second code has repeated a film. Against seven measured couplings of Zn, Ga and O in crystalline oxides and hydroxides, r²SCAN's median miss was 20%, which misses our bar of 15%, LAK's 20% and HSE06's 18%. r²SCAN's were 20 to 26% too small at three Ga, 43% at the one Zn, and up to 17% too large at three O. With semicore potentials, which we tried afterwards, its median miss was 18%. We found none at In or H, or in a film. Sites with no such form, which can be most of them, give no value. Two sites that lead to one form count once, and a quantity is over those that have it in all its methods. The methods share their atoms, so they can agree on a difference that is only the sample's scatter."], "members": [{"member": "In:Ga:Zn = 1:3:2, cooled at 10 K/ps", "note": "Over 35 values, with a standard error of about 0.21. In 4, the form lies over another that a wider search found at its site. In 4, the form leaves a lasting rearrangement of the film.", "r²SCAN": 5.76, "LAK": 5.88, "HSE06": 5.83}, {"member": "In:Ga:Zn = 1:3:6, cooled at 10 K/ps", "note": "Over 31 values, with a standard error of about 0.22. In 9, the form leaves a lasting rearrangement of the film. In 1, the form relaxes to another structure in HSE06. In 1, the form lies over another that a wider search found at its site.", "r²SCAN": 5.36, "LAK": 5.53, "HSE06": 5.43}], "agreement": {"margin": 0.31, "all methods": {"on_each_member's_sign": {"agree": 2, "disagree": 0}, "on_each_pair's_order": {"agree": 1, "disagree": 0}}, "LAK against r²SCAN": {"on_each_member's_sign": {"agree": 2, "disagree": 0}, "on_each_pair's_order": {"agree": 1, "disagree": 0}, "mean_difference": 0.145, "mean_absolute_difference_as_percent_of_the_mean_size": 2.6, "mean_absolute_difference_in_changes_between_members_as_percent_of_their_mean_size": 12.5}, "HSE06 against r²SCAN": {"on_each_member's_sign": {"agree": 2, "disagree": 0}, "on_each_pair's_order": {"agree": 1, "disagree": 0}, "mean_difference": 0.07, "mean_absolute_difference_as_percent_of_the_mean_size": 1.3, "mean_absolute_difference_in_changes_between_members_as_percent_of_their_mean_size": 0.0}}}, {"quantity": "the mean over a film of the size of ¹⁷O's C_Q at a hydroxyl's O at charge −1 (with two electrons trapped on metals), in MHz", "methods_and_checks": ["Plane-wave PAW DFT in VASP 6.6.1, with the potentials In_d, Ga_d_GW, Zn, O and H, at 450 eV, in a periodic amorphous cell of about 72 metal atoms, made self-consistent at the one k-point (¼, ¼, ¼). Each run begins with a rough one in PBEsol, which in a charged cell gives a BRMIX warning, as it starts from neutral atoms. Every run is a single point at a structure that r²SCAN relaxed in our DFT code, in a cell that a learned potential had quenched. A defect's structure is a minimum from a search about one site. It needn't be the lowest there, nor its charge the stable one. The cell has one defect for about 100 O, and a uniform background cancels any charge. Its O are matched to the perfect film's by the least movement, which also names any vacant site, and a distance from the defect is from the nearest of that site and its H. r²SCAN and LAK are meta-GGAs, and HSE06 is a screened hybrid. A quadrupole coupling, as NMR sees it, is C_Q = eQV_zz/h, where V_zz is the largest principal value in size of the electric field gradient at the nucleus, with the atoms at rest and no spin. η is that tensor's asymmetry, from 0 to 1, and near 1 the sign of C_Q means little. Q is 2.85783 for ²H, −25.58 for ¹⁷O, 772 for ¹¹⁵In, 107 for ⁷¹Ga and 122 for ⁶⁷Zn, in mb (Pyykkö, Mol. Phys. 116, 1328, 2018), the last good to 8%. The cores are frozen, so their polarisation is left out. The atoms described are any H, any hydroxyl's O, the nearest metal to any H on metal and, where electrons are trapped, the nearby metal or pair of metals whose spheres gain most s electrons in r²SCAN. Beside an H, those must also match the metals that hold the electrons in our DFT code. If that leaves no O or no metal, the most changed one is added, which is that within 4 Å whose 1s level the defect moves most, up or down. In, Ga and Zn count as bonded to O within 2.65, 2.35 and 2.5 Å, and to H within 2.45, 2.2 and 2.25, and H to O within 1.3. Against PySCF's r²SCAN with all electrons in 11 small molecules, the gradients at In, Ga and Zn were on average 10 to 12% too small with the usual potentials, and 2 to 4% with semicore ones, which free the next s and p shells. With either they were about 4% too small at O, and 3% too large at H. In four cells of amorphous InGaZnO₄, semicore potentials raised In's by 10%, Ga's by 9% and Zn's by 4%. No value here is corrected for that. In five defects' cells with the usual potentials, a cutoff of 600 eV or four k-points moved an element's in r²SCAN by under 1% on average. No larger cell was tried, and no second code has repeated a film. Against seven measured couplings of Zn, Ga and O in crystalline oxides and hydroxides, r²SCAN's median miss was 20%, which misses our bar of 15%, LAK's 20% and HSE06's 18%. r²SCAN's were 20 to 26% too small at three Ga, 43% at the one Zn, and up to 17% too large at three O. With semicore potentials, which we tried afterwards, its median miss was 18%. We found none at In or H, or in a film. Sites with no such form, which can be most of them, give no value. Two sites that lead to one form count once, and a quantity is over those that have it in all its methods. The methods share their atoms, so they can agree on a difference that is only the sample's scatter."], "members": [{"member": "In:Ga:Zn = 1:3:2, cooled at 10 K/ps", "note": "Over 33 values, with a standard error of about 0.20. In 33, the form is of a sort that in HSE06 is almost never as stable as charge +1, except in Ga-rich films with no In. In 13, the form leaves a lasting rearrangement of the film. In 5, the form is shallow in r²SCAN, and may ionise in a larger cell. In 8, the form lies over another that a wider search found at its site.", "r²SCAN": 5.9, "LAK": 6.06, "HSE06": 5.98}, {"member": "In:Ga:Zn = 1:3:6, cooled at 10 K/ps", "note": "Over 32 values, with a standard error of about 0.16. In 32, the form is of a sort that in HSE06 is almost never as stable as charge +1, except in Ga-rich films with no In. In 4, the form lies over another that a wider search found at its site. In 9, the form is shallow in r²SCAN, and may ionise in a larger cell. In 15, the form leaves a lasting rearrangement of the film.", "r²SCAN": 5.4, "LAK": 5.63, "HSE06": 5.47}], "agreement": {"margin": 0.28, "all methods": {"on_each_member's_sign": {"agree": 2, "disagree": 0}, "on_each_pair's_order": {"agree": 1, "disagree": 0}}, "LAK against r²SCAN": {"on_each_member's_sign": {"agree": 2, "disagree": 0}, "on_each_pair's_order": {"agree": 1, "disagree": 0}, "mean_difference": 0.195, "mean_absolute_difference_as_percent_of_the_mean_size": 3.5, "mean_absolute_difference_in_changes_between_members_as_percent_of_their_mean_size": 14.0}, "HSE06 against r²SCAN": {"on_each_member's_sign": {"agree": 2, "disagree": 0}, "on_each_pair's_order": {"agree": 1, "disagree": 0}, "mean_difference": 0.075, "mean_absolute_difference_as_percent_of_the_mean_size": 1.3, "mean_absolute_difference_in_changes_between_members_as_percent_of_their_mean_size": 2.0}}}, {"quantity": "the mean over a film of the size of ¹⁷O's C_Q at the most changed O within 4 Å at charge −1, in MHz", "methods_and_checks": ["Plane-wave PAW DFT in VASP 6.6.1, with the potentials In_d, Ga_d_GW, Zn, O and H, at 450 eV, in a periodic amorphous cell of about 72 metal atoms, made self-consistent at the one k-point (¼, ¼, ¼). Each run begins with a rough one in PBEsol, which in a charged cell gives a BRMIX warning, as it starts from neutral atoms. Every run is a single point at a structure that r²SCAN relaxed in our DFT code, in a cell that a learned potential had quenched. A defect's structure is a minimum from a search about one site. It needn't be the lowest there, nor its charge the stable one. The cell has one defect for about 100 O, and a uniform background cancels any charge. Its O are matched to the perfect film's by the least movement, which also names any vacant site, and a distance from the defect is from the nearest of that site and its H. r²SCAN and LAK are meta-GGAs, and HSE06 is a screened hybrid. A quadrupole coupling, as NMR sees it, is C_Q = eQV_zz/h, where V_zz is the largest principal value in size of the electric field gradient at the nucleus, with the atoms at rest and no spin. η is that tensor's asymmetry, from 0 to 1, and near 1 the sign of C_Q means little. Q is 2.85783 for ²H, −25.58 for ¹⁷O, 772 for ¹¹⁵In, 107 for ⁷¹Ga and 122 for ⁶⁷Zn, in mb (Pyykkö, Mol. Phys. 116, 1328, 2018), the last good to 8%. The cores are frozen, so their polarisation is left out. The atoms described are any H, any hydroxyl's O, the nearest metal to any H on metal and, where electrons are trapped, the nearby metal or pair of metals whose spheres gain most s electrons in r²SCAN. Beside an H, those must also match the metals that hold the electrons in our DFT code. If that leaves no O or no metal, the most changed one is added, which is that within 4 Å whose 1s level the defect moves most, up or down. In, Ga and Zn count as bonded to O within 2.65, 2.35 and 2.5 Å, and to H within 2.45, 2.2 and 2.25, and H to O within 1.3. Against PySCF's r²SCAN with all electrons in 11 small molecules, the gradients at In, Ga and Zn were on average 10 to 12% too small with the usual potentials, and 2 to 4% with semicore ones, which free the next s and p shells. With either they were about 4% too small at O, and 3% too large at H. In four cells of amorphous InGaZnO₄, semicore potentials raised In's by 10%, Ga's by 9% and Zn's by 4%. No value here is corrected for that. In five defects' cells with the usual potentials, a cutoff of 600 eV or four k-points moved an element's in r²SCAN by under 1% on average. No larger cell was tried, and no second code has repeated a film. Against seven measured couplings of Zn, Ga and O in crystalline oxides and hydroxides, r²SCAN's median miss was 20%, which misses our bar of 15%, LAK's 20% and HSE06's 18%. r²SCAN's were 20 to 26% too small at three Ga, 43% at the one Zn, and up to 17% too large at three O. With semicore potentials, which we tried afterwards, its median miss was 18%. We found none at In or H, or in a film. Sites with no such form, which can be most of them, give no value. Two sites that lead to one form count once, and a quantity is over those that have it in all its methods. The methods share their atoms, so they can agree on a difference that is only the sample's scatter."], "members": [{"member": "In:Ga:Zn = 1:3:2, cooled at 10 K/ps", "note": "Over 31 values, with a standard error of about 0.24. In 31, the form is of a sort that usually isn't the lowest at this charge. In 1, the form relaxes to another structure in HSE06. In 8, the form leaves a lasting rearrangement of the film. In 1, the form lies over another that a wider search found at its site.", "r²SCAN": 3.9, "LAK": 3.68, "HSE06": 4.03}, {"member": "In:Ga:Zn = 1:3:6, cooled at 10 K/ps", "note": "Over 32 values, with a standard error of about 0.21. In 32, the form is of a sort that usually isn't the lowest at this charge. In 10, the form leaves a lasting rearrangement of the film.", "r²SCAN": 3.81, "LAK": 3.58, "HSE06": 3.95}], "agreement": {"margin": 0.34, "all methods": {"on_each_member's_sign": {"agree": 2, "disagree": 0}, "on_each_pair's_order": {"agree": 0, "disagree": 0, "too_close_to_tell": 1}}, "LAK against r²SCAN": {"on_each_member's_sign": {"agree": 2, "disagree": 0}, "on_each_pair's_order": {"agree": 0, "disagree": 0, "too_close_to_tell": 1}, "mean_difference": -0.225, "mean_absolute_difference_as_percent_of_the_mean_size": 5.8, "mean_absolute_difference_in_changes_between_members_as_percent_of_their_mean_size": null}, "HSE06 against r²SCAN": {"on_each_member's_sign": {"agree": 2, "disagree": 0}, "on_each_pair's_order": {"agree": 0, "disagree": 0, "too_close_to_tell": 1}, "mean_difference": 0.135, "mean_absolute_difference_as_percent_of_the_mean_size": 3.5, "mean_absolute_difference_in_changes_between_members_as_percent_of_their_mean_size": null}}}, {"quantity": "the mean over a film of the size of ⁶⁷Zn's C_Q at a metal with a share of the trapped electrons at charge −1 (with two electrons trapped on metals), in MHz", "methods_and_checks": ["Plane-wave PAW DFT in VASP 6.6.1, with the potentials In_d, Ga_d_GW, Zn, O and H, at 450 eV, in a periodic amorphous cell of about 72 metal atoms, made self-consistent at the one k-point (¼, ¼, ¼). Each run begins with a rough one in PBEsol, which in a charged cell gives a BRMIX warning, as it starts from neutral atoms. Every run is a single point at a structure that r²SCAN relaxed in our DFT code, in a cell that a learned potential had quenched. A defect's structure is a minimum from a search about one site. It needn't be the lowest there, nor its charge the stable one. The cell has one defect for about 100 O, and a uniform background cancels any charge. Its O are matched to the perfect film's by the least movement, which also names any vacant site, and a distance from the defect is from the nearest of that site and its H. r²SCAN and LAK are meta-GGAs, and HSE06 is a screened hybrid. A quadrupole coupling, as NMR sees it, is C_Q = eQV_zz/h, where V_zz is the largest principal value in size of the electric field gradient at the nucleus, with the atoms at rest and no spin. η is that tensor's asymmetry, from 0 to 1, and near 1 the sign of C_Q means little. Q is 2.85783 for ²H, −25.58 for ¹⁷O, 772 for ¹¹⁵In, 107 for ⁷¹Ga and 122 for ⁶⁷Zn, in mb (Pyykkö, Mol. Phys. 116, 1328, 2018), the last good to 8%. The cores are frozen, so their polarisation is left out. The atoms described are any H, any hydroxyl's O, the nearest metal to any H on metal and, where electrons are trapped, the nearby metal or pair of metals whose spheres gain most s electrons in r²SCAN. Beside an H, those must also match the metals that hold the electrons in our DFT code. If that leaves no O or no metal, the most changed one is added, which is that within 4 Å whose 1s level the defect moves most, up or down. In, Ga and Zn count as bonded to O within 2.65, 2.35 and 2.5 Å, and to H within 2.45, 2.2 and 2.25, and H to O within 1.3. Against PySCF's r²SCAN with all electrons in 11 small molecules, the gradients at In, Ga and Zn were on average 10 to 12% too small with the usual potentials, and 2 to 4% with semicore ones, which free the next s and p shells. With either they were about 4% too small at O, and 3% too large at H. In four cells of amorphous InGaZnO₄, semicore potentials raised In's by 10%, Ga's by 9% and Zn's by 4%. No value here is corrected for that. In five defects' cells with the usual potentials, a cutoff of 600 eV or four k-points moved an element's in r²SCAN by under 1% on average. No larger cell was tried, and no second code has repeated a film. Against seven measured couplings of Zn, Ga and O in crystalline oxides and hydroxides, r²SCAN's median miss was 20%, which misses our bar of 15%, LAK's 20% and HSE06's 18%. r²SCAN's were 20 to 26% too small at three Ga, 43% at the one Zn, and up to 17% too large at three O. With semicore potentials, which we tried afterwards, its median miss was 18%. We found none at In or H, or in a film. Sites with no such form, which can be most of them, give no value. Two sites that lead to one form count once, and a quantity is over those that have it in all its methods. The methods share their atoms, so they can agree on a difference that is only the sample's scatter."], "members": [{"member": "In:Ga:Zn = 1:3:2, cooled at 10 K/ps", "note": "Over 6 values, with a standard error of about 3.0. In 3, the form leaves a lasting rearrangement of the film. In 6, the form is of a sort that in HSE06 is almost never as stable as charge +1, except in Ga-rich films with no In. In 1, the form lies over another that a wider search found at its site.", "LAK": 23.0, "HSE06": 23.2}, {"member": "In:Ga:Zn = 1:3:6, cooled at 10 K/ps", "note": "Over 29 values, with a standard error of about 1.5. In 9, the form is shallow in r²SCAN, and may ionise in a larger cell. In 29, the form is of a sort that in HSE06 is almost never as stable as charge +1, except in Ga-rich films with no In. In 16, the form leaves a lasting rearrangement of the film. In 4, the form lies over another that a wider search found at its site.", "r²SCAN": 20.5, "LAK": 21.1, "HSE06": 21.5}]}, {"quantity": "the mean over a film of the size of ⁶⁷Zn's C_Q at the most changed metal within 4 Å at charge +1, in MHz", "methods_and_checks": ["Plane-wave PAW DFT in VASP 6.6.1, with the potentials In_d, Ga_d_GW, Zn, O and H, at 450 eV, in a periodic amorphous cell of about 72 metal atoms, made self-consistent at the one k-point (¼, ¼, ¼). Each run begins with a rough one in PBEsol, which in a charged cell gives a BRMIX warning, as it starts from neutral atoms. Every run is a single point at a structure that r²SCAN relaxed in our DFT code, in a cell that a learned potential had quenched. A defect's structure is a minimum from a search about one site. It needn't be the lowest there, nor its charge the stable one. The cell has one defect for about 100 O, and a uniform background cancels any charge. Its O are matched to the perfect film's by the least movement, which also names any vacant site, and a distance from the defect is from the nearest of that site and its H. r²SCAN and LAK are meta-GGAs, and HSE06 is a screened hybrid. A quadrupole coupling, as NMR sees it, is C_Q = eQV_zz/h, where V_zz is the largest principal value in size of the electric field gradient at the nucleus, with the atoms at rest and no spin. η is that tensor's asymmetry, from 0 to 1, and near 1 the sign of C_Q means little. Q is 2.85783 for ²H, −25.58 for ¹⁷O, 772 for ¹¹⁵In, 107 for ⁷¹Ga and 122 for ⁶⁷Zn, in mb (Pyykkö, Mol. Phys. 116, 1328, 2018), the last good to 8%. The cores are frozen, so their polarisation is left out. The atoms described are any H, any hydroxyl's O, the nearest metal to any H on metal and, where electrons are trapped, the nearby metal or pair of metals whose spheres gain most s electrons in r²SCAN. Beside an H, those must also match the metals that hold the electrons in our DFT code. If that leaves no O or no metal, the most changed one is added, which is that within 4 Å whose 1s level the defect moves most, up or down. In, Ga and Zn count as bonded to O within 2.65, 2.35 and 2.5 Å, and to H within 2.45, 2.2 and 2.25, and H to O within 1.3. Against PySCF's r²SCAN with all electrons in 11 small molecules, the gradients at In, Ga and Zn were on average 10 to 12% too small with the usual potentials, and 2 to 4% with semicore ones, which free the next s and p shells. With either they were about 4% too small at O, and 3% too large at H. In four cells of amorphous InGaZnO₄, semicore potentials raised In's by 10%, Ga's by 9% and Zn's by 4%. No value here is corrected for that. In five defects' cells with the usual potentials, a cutoff of 600 eV or four k-points moved an element's in r²SCAN by under 1% on average. No larger cell was tried, and no second code has repeated a film. Against seven measured couplings of Zn, Ga and O in crystalline oxides and hydroxides, r²SCAN's median miss was 20%, which misses our bar of 15%, LAK's 20% and HSE06's 18%. r²SCAN's were 20 to 26% too small at three Ga, 43% at the one Zn, and up to 17% too large at three O. With semicore potentials, which we tried afterwards, its median miss was 18%. We found none at In or H, or in a film. Sites with no such form, which can be most of them, give no value. Two sites that lead to one form count once, and a quantity is over those that have it in all its methods. The methods share their atoms, so they can agree on a difference that is only the sample's scatter."], "members": [{"member": "In:Ga:Zn = 1:3:2, cooled at 10 K/ps", "note": "Over 15 values, with a standard error of about 2.9. In 1, the form lies over another that a wider search found at its site. In 1, the form leaves a lasting rearrangement of the film.", "r²SCAN": 28.0, "LAK": 28.5, "HSE06": 28.6}, {"member": "In:Ga:Zn = 1:3:6, cooled at 10 K/ps", "note": "Over 22 values, with a standard error of about 3.1. In 7, the form leaves a lasting rearrangement of the film. In 1, the form relaxes to another structure in HSE06.", "r²SCAN": 29.9, "LAK": 30.3, "HSE06": 30.6}], "agreement": {"margin": 4.4, "all methods": {"on_each_member's_sign": {"agree": 2, "disagree": 0}, "on_each_pair's_order": {"agree": 0, "disagree": 0, "too_close_to_tell": 1}}, "LAK against r²SCAN": {"on_each_member's_sign": {"agree": 2, "disagree": 0}, "on_each_pair's_order": {"agree": 0, "disagree": 0, "too_close_to_tell": 1}, "mean_difference": 0.45, "mean_absolute_difference_as_percent_of_the_mean_size": 1.6, "mean_absolute_difference_in_changes_between_members_as_percent_of_their_mean_size": null}, "HSE06 against r²SCAN": {"on_each_member's_sign": {"agree": 2, "disagree": 0}, "on_each_pair's_order": {"agree": 0, "disagree": 0, "too_close_to_tell": 1}, "mean_difference": 0.65, "mean_absolute_difference_as_percent_of_the_mean_size": 2.2, "mean_absolute_difference_in_changes_between_members_as_percent_of_their_mean_size": null}}}, {"quantity": "the mean over a film of the size of ⁶⁷Zn's C_Q at the nearest metal to an H on metal at charge −1, in MHz", "methods_and_checks": ["Plane-wave PAW DFT in VASP 6.6.1, with the potentials In_d, Ga_d_GW, Zn, O and H, at 450 eV, in a periodic amorphous cell of about 72 metal atoms, made self-consistent at the one k-point (¼, ¼, ¼). Each run begins with a rough one in PBEsol, which in a charged cell gives a BRMIX warning, as it starts from neutral atoms. Every run is a single point at a structure that r²SCAN relaxed in our DFT code, in a cell that a learned potential had quenched. A defect's structure is a minimum from a search about one site. It needn't be the lowest there, nor its charge the stable one. The cell has one defect for about 100 O, and a uniform background cancels any charge. Its O are matched to the perfect film's by the least movement, which also names any vacant site, and a distance from the defect is from the nearest of that site and its H. r²SCAN and LAK are meta-GGAs, and HSE06 is a screened hybrid. A quadrupole coupling, as NMR sees it, is C_Q = eQV_zz/h, where V_zz is the largest principal value in size of the electric field gradient at the nucleus, with the atoms at rest and no spin. η is that tensor's asymmetry, from 0 to 1, and near 1 the sign of C_Q means little. Q is 2.85783 for ²H, −25.58 for ¹⁷O, 772 for ¹¹⁵In, 107 for ⁷¹Ga and 122 for ⁶⁷Zn, in mb (Pyykkö, Mol. Phys. 116, 1328, 2018), the last good to 8%. The cores are frozen, so their polarisation is left out. The atoms described are any H, any hydroxyl's O, the nearest metal to any H on metal and, where electrons are trapped, the nearby metal or pair of metals whose spheres gain most s electrons in r²SCAN. Beside an H, those must also match the metals that hold the electrons in our DFT code. If that leaves no O or no metal, the most changed one is added, which is that within 4 Å whose 1s level the defect moves most, up or down. In, Ga and Zn count as bonded to O within 2.65, 2.35 and 2.5 Å, and to H within 2.45, 2.2 and 2.25, and H to O within 1.3. Against PySCF's r²SCAN with all electrons in 11 small molecules, the gradients at In, Ga and Zn were on average 10 to 12% too small with the usual potentials, and 2 to 4% with semicore ones, which free the next s and p shells. With either they were about 4% too small at O, and 3% too large at H. In four cells of amorphous InGaZnO₄, semicore potentials raised In's by 10%, Ga's by 9% and Zn's by 4%. No value here is corrected for that. In five defects' cells with the usual potentials, a cutoff of 600 eV or four k-points moved an element's in r²SCAN by under 1% on average. No larger cell was tried, and no second code has repeated a film. Against seven measured couplings of Zn, Ga and O in crystalline oxides and hydroxides, r²SCAN's median miss was 20%, which misses our bar of 15%, LAK's 20% and HSE06's 18%. r²SCAN's were 20 to 26% too small at three Ga, 43% at the one Zn, and up to 17% too large at three O. With semicore potentials, which we tried afterwards, its median miss was 18%. We found none at In or H, or in a film. Sites with no such form, which can be most of them, give no value. Two sites that lead to one form count once, and a quantity is over those that have it in all its methods. The methods share their atoms, so they can agree on a difference that is only the sample's scatter."], "members": [{"member": "In:Ga:Zn = 1:3:2, cooled at 10 K/ps", "note": "Over 14 values, with a standard error of about 2.4. In 14, the form is of a sort that usually isn't the lowest at this charge. In 1, the form relaxes to another structure in HSE06. In 3, the form leaves a lasting rearrangement of the film."}, {"member": "In:Ga:Zn = 1:3:6, cooled at 10 K/ps", "note": "Over 23 values, with a standard error of about 1.7. In 23, the form is of a sort that usually isn't the lowest at this charge. In 9, the form leaves a lasting rearrangement of the film.", "r²SCAN": 20.8, "LAK": 21.2, "HSE06": 21.6}]}, {"quantity": "the mean over a film of the size of ⁷¹Ga's C_Q at a metal with a share of the trapped electrons at charge −1 (with two electrons trapped on metals), in MHz", "methods_and_checks": ["Plane-wave PAW DFT in VASP 6.6.1, with the potentials In_d, Ga_d_GW, Zn, O and H, at 450 eV, in a periodic amorphous cell of about 72 metal atoms, made self-consistent at the one k-point (¼, ¼, ¼). Each run begins with a rough one in PBEsol, which in a charged cell gives a BRMIX warning, as it starts from neutral atoms. Every run is a single point at a structure that r²SCAN relaxed in our DFT code, in a cell that a learned potential had quenched. A defect's structure is a minimum from a search about one site. It needn't be the lowest there, nor its charge the stable one. The cell has one defect for about 100 O, and a uniform background cancels any charge. Its O are matched to the perfect film's by the least movement, which also names any vacant site, and a distance from the defect is from the nearest of that site and its H. r²SCAN and LAK are meta-GGAs, and HSE06 is a screened hybrid. A quadrupole coupling, as NMR sees it, is C_Q = eQV_zz/h, where V_zz is the largest principal value in size of the electric field gradient at the nucleus, with the atoms at rest and no spin. η is that tensor's asymmetry, from 0 to 1, and near 1 the sign of C_Q means little. Q is 2.85783 for ²H, −25.58 for ¹⁷O, 772 for ¹¹⁵In, 107 for ⁷¹Ga and 122 for ⁶⁷Zn, in mb (Pyykkö, Mol. Phys. 116, 1328, 2018), the last good to 8%. The cores are frozen, so their polarisation is left out. The atoms described are any H, any hydroxyl's O, the nearest metal to any H on metal and, where electrons are trapped, the nearby metal or pair of metals whose spheres gain most s electrons in r²SCAN. Beside an H, those must also match the metals that hold the electrons in our DFT code. If that leaves no O or no metal, the most changed one is added, which is that within 4 Å whose 1s level the defect moves most, up or down. In, Ga and Zn count as bonded to O within 2.65, 2.35 and 2.5 Å, and to H within 2.45, 2.2 and 2.25, and H to O within 1.3. Against PySCF's r²SCAN with all electrons in 11 small molecules, the gradients at In, Ga and Zn were on average 10 to 12% too small with the usual potentials, and 2 to 4% with semicore ones, which free the next s and p shells. With either they were about 4% too small at O, and 3% too large at H. In four cells of amorphous InGaZnO₄, semicore potentials raised In's by 10%, Ga's by 9% and Zn's by 4%. No value here is corrected for that. In five defects' cells with the usual potentials, a cutoff of 600 eV or four k-points moved an element's in r²SCAN by under 1% on average. No larger cell was tried, and no second code has repeated a film. Against seven measured couplings of Zn, Ga and O in crystalline oxides and hydroxides, r²SCAN's median miss was 20%, which misses our bar of 15%, LAK's 20% and HSE06's 18%. r²SCAN's were 20 to 26% too small at three Ga, 43% at the one Zn, and up to 17% too large at three O. With semicore potentials, which we tried afterwards, its median miss was 18%. We found none at In or H, or in a film. Sites with no such form, which can be most of them, give no value. Two sites that lead to one form count once, and a quantity is over those that have it in all its methods. The methods share their atoms, so they can agree on a difference that is only the sample's scatter."], "members": [{"member": "In:Ga:Zn = 1:3:2, cooled at 10 K/ps", "note": "Over 20 values, with a standard error of about 1.8. In 20, the form is of a sort that in HSE06 is almost never as stable as charge +1, except in Ga-rich films with no In. In 10, the form leaves a lasting rearrangement of the film. In 6, the form lies over another that a wider search found at its site.", "r²SCAN": 22.8, "LAK": 24.0, "HSE06": 23.8}, {"member": "In:Ga:Zn = 1:3:6, cooled at 10 K/ps", "note": "Over 11 values, with a standard error of about 1.4. In 2, the form lies over another that a wider search found at its site. In 11, the form is of a sort that in HSE06 is almost never as stable as charge +1, except in Ga-rich films with no In. In 3, the form leaves a lasting rearrangement of the film. In 1, the form is shallow in r²SCAN, and may ionise in a larger cell.", "r²SCAN": 19.5, "LAK": 20.9}]}, {"quantity": "the mean over a film of the size of ⁷¹Ga's C_Q at the most changed metal within 4 Å at charge +1, in MHz", "methods_and_checks": ["Plane-wave PAW DFT in VASP 6.6.1, with the potentials In_d, Ga_d_GW, Zn, O and H, at 450 eV, in a periodic amorphous cell of about 72 metal atoms, made self-consistent at the one k-point (¼, ¼, ¼). Each run begins with a rough one in PBEsol, which in a charged cell gives a BRMIX warning, as it starts from neutral atoms. Every run is a single point at a structure that r²SCAN relaxed in our DFT code, in a cell that a learned potential had quenched. A defect's structure is a minimum from a search about one site. It needn't be the lowest there, nor its charge the stable one. The cell has one defect for about 100 O, and a uniform background cancels any charge. Its O are matched to the perfect film's by the least movement, which also names any vacant site, and a distance from the defect is from the nearest of that site and its H. r²SCAN and LAK are meta-GGAs, and HSE06 is a screened hybrid. A quadrupole coupling, as NMR sees it, is C_Q = eQV_zz/h, where V_zz is the largest principal value in size of the electric field gradient at the nucleus, with the atoms at rest and no spin. η is that tensor's asymmetry, from 0 to 1, and near 1 the sign of C_Q means little. Q is 2.85783 for ²H, −25.58 for ¹⁷O, 772 for ¹¹⁵In, 107 for ⁷¹Ga and 122 for ⁶⁷Zn, in mb (Pyykkö, Mol. Phys. 116, 1328, 2018), the last good to 8%. The cores are frozen, so their polarisation is left out. The atoms described are any H, any hydroxyl's O, the nearest metal to any H on metal and, where electrons are trapped, the nearby metal or pair of metals whose spheres gain most s electrons in r²SCAN. Beside an H, those must also match the metals that hold the electrons in our DFT code. If that leaves no O or no metal, the most changed one is added, which is that within 4 Å whose 1s level the defect moves most, up or down. In, Ga and Zn count as bonded to O within 2.65, 2.35 and 2.5 Å, and to H within 2.45, 2.2 and 2.25, and H to O within 1.3. Against PySCF's r²SCAN with all electrons in 11 small molecules, the gradients at In, Ga and Zn were on average 10 to 12% too small with the usual potentials, and 2 to 4% with semicore ones, which free the next s and p shells. With either they were about 4% too small at O, and 3% too large at H. In four cells of amorphous InGaZnO₄, semicore potentials raised In's by 10%, Ga's by 9% and Zn's by 4%. No value here is corrected for that. In five defects' cells with the usual potentials, a cutoff of 600 eV or four k-points moved an element's in r²SCAN by under 1% on average. No larger cell was tried, and no second code has repeated a film. Against seven measured couplings of Zn, Ga and O in crystalline oxides and hydroxides, r²SCAN's median miss was 20%, which misses our bar of 15%, LAK's 20% and HSE06's 18%. r²SCAN's were 20 to 26% too small at three Ga, 43% at the one Zn, and up to 17% too large at three O. With semicore potentials, which we tried afterwards, its median miss was 18%. We found none at In or H, or in a film. Sites with no such form, which can be most of them, give no value. Two sites that lead to one form count once, and a quantity is over those that have it in all its methods. The methods share their atoms, so they can agree on a difference that is only the sample's scatter."], "members": [{"member": "In:Ga:Zn = 1:3:2, cooled at 10 K/ps", "note": "Over 15 values, with a standard error of about 2.1. In 3, the form lies over another that a wider search found at its site. In 2, the form leaves a lasting rearrangement of the film.", "r²SCAN": 17.4, "LAK": 17.5, "HSE06": 18.1}, {"member": "In:Ga:Zn = 1:3:6, cooled at 10 K/ps", "note": "Over 6 values, with a standard error of about 3.0. In 1, the form leaves a lasting rearrangement of the film. In 1, the form lies over another that a wider search found at its site.", "r²SCAN": 16.9, "LAK": 17.1, "HSE06": 17.5}], "agreement": {"margin": 4.3, "all methods": {"on_each_member's_sign": {"agree": 2, "disagree": 0}, "on_each_pair's_order": {"agree": 0, "disagree": 0, "too_close_to_tell": 1}}, "LAK against r²SCAN": {"on_each_member's_sign": {"agree": 2, "disagree": 0}, "on_each_pair's_order": {"agree": 0, "disagree": 0, "too_close_to_tell": 1}, "mean_difference": 0.15, "mean_absolute_difference_as_percent_of_the_mean_size": 0.9, "mean_absolute_difference_in_changes_between_members_as_percent_of_their_mean_size": null}, "HSE06 against r²SCAN": {"on_each_member's_sign": {"agree": 2, "disagree": 0}, "on_each_pair's_order": {"agree": 0, "disagree": 0, "too_close_to_tell": 1}, "mean_difference": 0.65, "mean_absolute_difference_as_percent_of_the_mean_size": 3.8, "mean_absolute_difference_in_changes_between_members_as_percent_of_their_mean_size": null}}}, {"quantity": "the mean over a film of the size of ⁷¹Ga's C_Q at the nearest metal to an H on metal at charge −1, in MHz", "methods_and_checks": ["Plane-wave PAW DFT in VASP 6.6.1, with the potentials In_d, Ga_d_GW, Zn, O and H, at 450 eV, in a periodic amorphous cell of about 72 metal atoms, made self-consistent at the one k-point (¼, ¼, ¼). Each run begins with a rough one in PBEsol, which in a charged cell gives a BRMIX warning, as it starts from neutral atoms. Every run is a single point at a structure that r²SCAN relaxed in our DFT code, in a cell that a learned potential had quenched. A defect's structure is a minimum from a search about one site. It needn't be the lowest there, nor its charge the stable one. The cell has one defect for about 100 O, and a uniform background cancels any charge. Its O are matched to the perfect film's by the least movement, which also names any vacant site, and a distance from the defect is from the nearest of that site and its H. r²SCAN and LAK are meta-GGAs, and HSE06 is a screened hybrid. A quadrupole coupling, as NMR sees it, is C_Q = eQV_zz/h, where V_zz is the largest principal value in size of the electric field gradient at the nucleus, with the atoms at rest and no spin. η is that tensor's asymmetry, from 0 to 1, and near 1 the sign of C_Q means little. Q is 2.85783 for ²H, −25.58 for ¹⁷O, 772 for ¹¹⁵In, 107 for ⁷¹Ga and 122 for ⁶⁷Zn, in mb (Pyykkö, Mol. Phys. 116, 1328, 2018), the last good to 8%. The cores are frozen, so their polarisation is left out. The atoms described are any H, any hydroxyl's O, the nearest metal to any H on metal and, where electrons are trapped, the nearby metal or pair of metals whose spheres gain most s electrons in r²SCAN. Beside an H, those must also match the metals that hold the electrons in our DFT code. If that leaves no O or no metal, the most changed one is added, which is that within 4 Å whose 1s level the defect moves most, up or down. In, Ga and Zn count as bonded to O within 2.65, 2.35 and 2.5 Å, and to H within 2.45, 2.2 and 2.25, and H to O within 1.3. Against PySCF's r²SCAN with all electrons in 11 small molecules, the gradients at In, Ga and Zn were on average 10 to 12% too small with the usual potentials, and 2 to 4% with semicore ones, which free the next s and p shells. With either they were about 4% too small at O, and 3% too large at H. In four cells of amorphous InGaZnO₄, semicore potentials raised In's by 10%, Ga's by 9% and Zn's by 4%. No value here is corrected for that. In five defects' cells with the usual potentials, a cutoff of 600 eV or four k-points moved an element's in r²SCAN by under 1% on average. No larger cell was tried, and no second code has repeated a film. Against seven measured couplings of Zn, Ga and O in crystalline oxides and hydroxides, r²SCAN's median miss was 20%, which misses our bar of 15%, LAK's 20% and HSE06's 18%. r²SCAN's were 20 to 26% too small at three Ga, 43% at the one Zn, and up to 17% too large at three O. With semicore potentials, which we tried afterwards, its median miss was 18%. We found none at In or H, or in a film. Sites with no such form, which can be most of them, give no value. Two sites that lead to one form count once, and a quantity is over those that have it in all its methods. The methods share their atoms, so they can agree on a difference that is only the sample's scatter."], "members": [{"member": "In:Ga:Zn = 1:3:2, cooled at 10 K/ps", "note": "Over 12 values, with a standard error of about 2.3. In 12, the form is of a sort that usually isn't the lowest at this charge. In 1, the form lies over another that a wider search found at its site. In 3, the form leaves a lasting rearrangement of the film."}, {"member": "In:Ga:Zn = 1:3:6, cooled at 10 K/ps", "note": "Over 8 values, with a standard error of about 1.5. In 8, the form is of a sort that usually isn't the lowest at this charge. In 1, the form leaves a lasting rearrangement of the film."}]}]}